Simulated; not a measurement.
{"formula": "SrYAuTe3", "space_group": "Pnma", "property": "spin–orbit splittings at the band edges", "method": {"name": "r²SCAN with spin–orbit coupling", "program": "dft", "known_error": "In our tests on 11 semiconductors with no atom heavier than tellurium, r²SCAN's split-off energies were typically 5% under the measured ones (in Carrier and Wei, arXiv:cond-mat/0403409), while its gaps are usually too narrow, and its spin splittings have had only one test against measurement (Sakano et al., arXiv:1205.3005)."}, "notes": ["The bands, and so the gap, were made self-consistent with spin–orbit coupling, with no atom moved.", "The crystal has an inversion, which with time reversal keeps every level twofold, so no band's spins are split.", "Coordinates of k are in the reciprocal axes of the conventional cell.", "The remaining notes are on the crystal's structure and ground state.", "Without spin–orbit coupling, a narrow gap in r²SCAN+rVV10 of a compound of Sb, Te, Hg or Tl can be too wide as well as too narrow.", "With spin–orbit coupling a gap in r²SCAN+rVV10 is usually too narrow, so it needn't be nearer the real one than the gap without."], "caution": "The crystal's structure or ground state is in some doubt; see the notes after the results.", "structure": {"cell": {"a": 14.48, "b": 4.353, "c": 11.658}, "sites": [["Sr", "4c", 0.2164, 0.25, 0.0524], ["Y", "4c", 0.0106, 0.25, 0.3274], ["Au", "4c", 0.4939, 0.25, 0.5885], ["Te", "4c", 0.1107, 0.25, 0.5621], ["Te", "4c", 0.3526, 0.25, 0.7525], ["Te", "4c", 0.381, 0.25, 0.375]], "relaxed_in": "r²SCAN+rVV10", "starting_structure": "a calculated one from the Open Quantum Materials Database"}, "values": {"r²SCAN_gap_without_the_coupling_eV": 0.94, "r²SCAN_gap_with_the_coupling_eV": 0.82, "valence_top_at": "Γ", "conduction_bottom_at": "near k = (0, 0, 0.46)", "valence_spin_splitting_meV": 0, "valence_spin_splitting_coefficient_α_eV_Å": 0, "conduction_spin_splitting_meV": 0, "conduction_spin_splitting_coefficient_α_eV_Å": 0}, "ground_state": {"method": "r²SCAN+rVV10", "program": "dft", "energy_above_hull_meV_per_atom": 8, "magnetic_order": "none"}, "notes_on_the_results": {"notes": ["Without the coupling, neither edge is a threefold level that lies clear of the other bands, so no split-off energy is given.", "The remaining notes are on the crystal's structure and ground state.", "The ground state's band edges weren't searched for again with spin–orbit coupling, so its gap with that may be too wide."]}, "run_times": {"this_property": ["r²SCAN single point (24 atoms, 12 k-points): 25 s on 4 vCPUs (Intel Xeon).", "r²SCAN single point (24 atoms, 60 k-points): 19 s on 16 vCPUs (Intel Xeon).", "r²SCAN single point with band energies, 4 runs (24 atoms, 40 k-points): from 16 s (bands at 4 k-points) to 76 s (bands at 71 k-points) on 16 vCPUs (Intel Xeon), summing to 2.4 min.", "r²SCAN+SOC single point with band energies (24 atoms, 20 k-points, with a search for the band edges over many further k-points): 74 s on 16 vCPUs (Intel Xeon).", "Together these used 65 vCPU-minutes."]}}